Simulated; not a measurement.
{"subject": "Diffusion of S along the (21-31) twin boundary of Ru (hcp)", "series": ["Solutes and the host's own atoms diffusing along the (21-31) twin boundary of Ru (hcp), in which the moving element changes", "Diffusion of S along grain boundaries of Ru (hcp), in which the boundary changes", "Diffusion of S along the (21-31) twin boundary of metals, in which the host changes"], "method": "Plane-wave PAW r²SCAN, at a cutoff of 450 eV, with no spin–orbit coupling, zero-point energy, tunnelling or entropy. The periodic cell has 168 sites and one defect, 8.9 Å from its images. Its size is fixed, as are the atoms at its second boundary, 12.4 Å away. The perfect crystal's cell has 96 sites, and meshes that are about as dense. A learned potential proposed the defect's forms and the hops between them, some of several atoms at once, within about 4.5 Å of the boundary. An optimiser of ours then relaxed on r²SCAN's forces the forms that might be lowest, and the forms and saddles of the lowest routes, aiming at 0.03 eV/Å, on 4 k-points and with a Gaussian smearing of 0.25 eV. Those runs had no spin. It passed by those of the host's hops that the potential, corrected by the case's DFT results, put about 0.3 eV or more under their route's top. Hops in which atoms pass from site to site in a ring round the cell were left out. Each relaxed hop was traced from end to end, in steps that move no atom by more than about 1 Å, so a short one may have no points but its ends and its top. No frequencies were calculated. Each energy is a single point on 25 k-points, with a search for lower electronic states, extrapolated from a smearing of 0.15 eV. There the program solves a few k-points and interpolates to the rest, and the search's trials take a coarser mesh. The other methods are such single points on r²SCAN's deciding structures, on 25 k-points, scaled to their own volume of Ru: PBEsol (360 eV, lengths × 0.9954) and RPBE (360 eV, lengths × 1.0116). Lengths, charges and moments are r²SCAN's. A route is a chain of hops that carries S on without end, at least partly along the named direction, and its migration barrier is its highest point over that defect's lowest form. A guest and its vacancy or extra atom travel together, within about half the cell's width, so routes on which they part are left out. Each activation energy counts from the lowest state in its own cell, so where the boundary binds the mover it can have a higher one than the crystal and still carry more. An activation energy adds the cost of forming that defect from the lowest state of S in the same cell, with the host's atoms taken from or given to the perfect crystal.", "known_errors": "In random cases without a gap, a second search, twice as hard and on another potential, changed the easiest direction's value by 0.03 eV on average (2% of the mean value), and by over 0.1 eV in 4 of 32, and the other direction's by 0.02 eV on average (1% of the mean value), and by over 0.1 eV in 3 of 32. In tests, mostly of metals' grain boundaries, a new search in a cell of about twice the area changed the easiest direction's value by 0.15 eV on average (8% of the mean value), and by over 0.1 eV in 7 of 12, and the other direction's by 0.13 eV on average (6% of the mean value), and by over 0.1 eV in 3 of 11. One ordered boundary or interface at 0 K isn't a real one, which is more disordered and has many routes.", "lab_check": "This sort missed its lab check, of activation energies in metals. Differences between guests in one metal were off by 0.41 eV, or 148% of their measured size. Differences between metals' self-diffusion were off by 0.50 eV, or 54% of their measured size. Most guests' measurements are of the triple product, which includes segregation, and were compared with the route's top over the guest in the perfect crystal. The median of three of our higher-energy boundaries stood for a polycrystal. Each was taken in its easiest direction, though a real polycrystal needs the harder ones too.", "clean_boundary": {"method": "r²SCAN", "crystal": "hcp", "disorientation_deg": 31.92, "energy_J_m2": 1.965, "excess_volume_A": 0.3, "work_of_separation_J_m2": 5.08, "roomiest_hole_radius_A": 2.09, "roomiest_hole_radius_in_the_bulk_A": 1.89, "repeat_in_coincidence_cells": 1, "found_by": "A search of 1,665 trials on interatomic potentials, ranked by the learned PET-MAD, varied the grains' slide, the boundary's number of atoms and its repeat, at the crystal's composition. r²SCAN relaxed the lowest candidates, and this is the lowest of those that ended soundly, or the simplest that ties with it."}, "in_the_perfect_crystal": [{"defect": "S on a site", "searched": {"PET-MAD": {"starts": 5, "forms": 1}, "r²SCAN": {"forms": 1}}, "forms": [{"form": "A", "S": {"neighbours_A": {"Ru": [2.36, 2.36, 2.52, 2.52, 2.56, 2.56, 2.81, 2.81, 2.95]}, "next_atom_beyond_those_A": 2.99, "Voronoi_volume_A3": 13.7, "from_the_nearest_Ru_site_A": 0.48, "Bader_charge_e": -0.56}, "over_the_lowest_form_eV": {"r²SCAN": 0.0}}], "lowest_form_over_the_lowest_state_of_S_here_eV": {"r²SCAN": 0.0, "PBEsol": 0.0, "RPBE": 0.0}}, {"defect": "S in place of Ru, with one Ru vacancy", "searched": {"PET-MAD": {"starts": 40, "forms": 14, "paths": 136}, "r²SCAN": {"forms": 2, "paths": 1, "further_tops_looked_at": 6}}, "forms": [{"form": "A", "S": {"neighbours_A": {"Ru": [2.31, 2.31, 2.31, 2.31]}, "next_atom_beyond_those_A": 3.04, "Voronoi_volume_A3": 16.5, "from_the_nearest_Ru_site_A": 1.32, "Bader_charge_e": -0.5}, "emptiest_Ru_site_before_it_was_emptied": {"neighbours_A": {"Ru": [2.64, 2.64, 2.64, 2.64, 2.64, 2.64, 2.7, 2.7, 2.7, 2.7, 2.7, 2.7]}, "next_atom_beyond_those_A": 3.78, "Voronoi_volume_A3": 13.5}, "nearest_atom_to_that_site_now_A": 1.32, "S_to_that_A": 1.32, "over_the_lowest_form_eV": {"r²SCAN": 0.0}}, {"form": "B", "S": {"neighbours_A": {"Ru": [2.24, 2.27, 2.27, 2.59, 2.89, 2.89, 2.9, 2.9]}, "next_atom_beyond_those_A": 3.5, "Voronoi_volume_A3": 16.3, "from_the_nearest_Ru_site_A": 1.36, "Bader_charge_e": -0.49}, "emptiest_Ru_site_before_it_was_emptied": {"neighbours_A": {"Ru": [2.64, 2.64, 2.64, 2.64, 2.64, 2.64, 2.7, 2.7, 2.7, 2.7, 2.7, 2.7]}, "next_atom_beyond_those_A": 3.78, "Voronoi_volume_A3": 13.5}, "nearest_atom_to_that_site_now_A": 1.36, "S_to_that_A": 1.36, "over_the_lowest_form_eV": {"r²SCAN": 0.03}}], "lowest_form_over_the_lowest_state_of_S_here_eV": {"r²SCAN": 1.75, "PBEsol": 2.05, "RPBE": 1.69}, "main_hops": [{"hop": 1, "between_forms": ["A", "B"], "atoms_that_move_A": [["Ru", 2.58], ["S", 1.38]], "S_at_the_top": {"neighbours_A": {"Ru": [2.24, 2.34, 2.37, 2.37, 2.38]}, "next_atom_beyond_those_A": 2.7, "Voronoi_volume_A3": 12.3, "Bader_charge_e": -0.58}, "top_over_its_two_ends_eV": {"r²SCAN": [1.63, 1.6]}, "top_over_the_lowest_form_eV": {"r²SCAN": 1.63}}], "lowest_route_in_any_direction": {"hops_in_a_repeat": 4, "repeat_A": 4.26, "highest_hop": 1, "migration_barrier_eV": {"r²SCAN": 1.63, "PBEsol": 1.6, "RPBE": 1.5}}}, {"defect": "S as an interstitial, or on a site beside an interstitial Ru atom", "searched": {"PET-MAD": {"starts": 57, "forms": 5, "paths": 52}, "r²SCAN": {"forms": 2, "paths": 1}}, "forms": [{"form": "A", "S": {"neighbours_A": {"Ru": [2.12, 2.12, 2.13, 2.13, 2.13, 2.13]}, "next_atom_beyond_those_A": 3.34, "Voronoi_volume_A3": 9.6, "from_the_nearest_Ru_site_A": 1.89, "Bader_charge_e": -0.52}, "over_the_lowest_form_eV": {"r²SCAN": 0.0}}, {"form": "B", "S": {"neighbours_A": {"Ru": [2.03, 2.06, 2.06, 2.07]}, "next_atom_beyond_those_A": 2.79, "Voronoi_volume_A3": 11.5, "from_the_nearest_Ru_site_A": 1.49, "Bader_charge_e": -0.34}, "over_the_lowest_form_eV": {"r²SCAN": 0.59}}], "lowest_form_over_the_lowest_state_of_S_here_eV": {"r²SCAN": 2.09, "PBEsol": 2.24, "RPBE": 1.91}, "main_hops": [{"hop": 1, "between_forms": ["A", "B"], "atoms_that_move_A": [["S", 1.62]], "S_at_the_top": {"neighbours_A": {"Ru": [2.02, 2.02, 2.03]}, "next_atom_beyond_those_A": 2.31, "Voronoi_volume_A3": 10.7, "Bader_charge_e": -0.44}, "top_over_its_two_ends_eV": {"r²SCAN": [0.9, 0.31]}, "top_over_the_lowest_form_eV": {"r²SCAN": 0.9}}], "lowest_route_in_any_direction": {"hops_in_a_repeat": 2, "repeat_A": 2.7, "highest_hop": 1, "migration_barrier_eV": {"r²SCAN": 0.9, "PBEsol": 0.99, "RPBE": 0.86}}}], "at_the_boundary": [{"defect": "S on a site", "searched": {"PET-MAD": {"starts": 36, "forms": 20}, "r²SCAN": {"forms": 2}}, "forms": [{"form": "A", "S": {"height_A": 1.46, "neighbours_A": {"Ru": [2.26, 2.33, 2.34, 2.38, 2.38]}, "next_atom_beyond_those_A": 2.67, "Voronoi_volume_A3": 13.2, "from_the_nearest_Ru_site_A": 0.56, "Bader_charge_e": -0.58}, "over_the_lowest_form_eV": {"r²SCAN": 0.0}}], "lowest_form_over_the_lowest_state_of_S_here_eV": {"r²SCAN": 0.28, "PBEsol": 0.39, "RPBE": 0.31}}, {"defect": "S in place of Ru, with one Ru vacancy", "searched": {"PET-MAD": {"starts": 292, "forms": 323, "paths": 916}, "r²SCAN": {"forms": 32, "paths": 15, "further_tops_looked_at": 28}}, "forms": [{"form": "A", "S": {"height_A": 1.03, "neighbours_A": {"Ru": [2.29, 2.31, 2.33, 2.36, 2.4]}, "next_atom_beyond_those_A": 3.02, "Voronoi_volume_A3": 15.4, "from_the_nearest_Ru_site_A": 1.16, "Bader_charge_e": -0.56}, "emptiest_Ru_site_before_it_was_emptied": {"height_A": 1.69, "neighbours_A": {"Ru": [2.47, 2.57, 2.58, 2.6, 2.6, 2.6, 2.61, 2.65, 2.67, 2.7, 2.91]}, "next_atom_beyond_those_A": 3.65, "Voronoi_volume_A3": 13.3}, "nearest_atom_to_that_site_now_A": 1.59, "S_to_that_A": 1.59, "over_the_lowest_form_eV": {"r²SCAN": 0.0}}, {"form": "B", "S": {"height_A": 0.69, "neighbours_A": {"Ru": [2.25, 2.3, 2.33, 2.43]}, "next_atom_beyond_those_A": 2.84, "Voronoi_volume_A3": 15.6, "from_the_nearest_Ru_site_A": 0.75, "Bader_charge_e": -0.56}, "emptiest_Ru_site_before_it_was_emptied": {"height_A": 1.34, "neighbours_A": {"Ru": [2.33, 2.57, 2.59, 2.59, 2.59, 2.6, 2.64, 2.67, 2.72, 2.83]}, "next_atom_beyond_those_A": 3.66, "Voronoi_volume_A3": 13.8}, "nearest_atom_to_that_site_now_A": 1.99, "S_to_that_A": 1.99, "over_the_lowest_form_eV": {"r²SCAN": 0.07}}, {"form": "C", "S": {"height_A": 1.04, "neighbours_A": {"Ru": [2.29, 2.3, 2.31, 2.35, 2.47]}, "next_atom_beyond_those_A": 2.84, "Voronoi_volume_A3": 14.7, "from_the_nearest_Ru_site_A": 0.77, "Bader_charge_e": -0.57}, "emptiest_Ru_site_before_it_was_emptied": {"height_A": 1.69, "neighbours_A": {"Ru": [2.47, 2.57, 2.58, 2.6, 2.6, 2.6, 2.61, 2.65, 2.67, 2.7, 2.91]}, "next_atom_beyond_those_A": 3.65, "Voronoi_volume_A3": 13.3}, "nearest_atom_to_that_site_now_A": 1.85, "S_to_that_A": 1.85, "over_the_lowest_form_eV": {"r²SCAN": 0.18}}, {"form": "D", "S": {"height_A": 0.18, "neighbours_A": {"Ru": [2.24, 2.25, 2.32, 2.34]}, "next_atom_beyond_those_A": 3.04, "Voronoi_volume_A3": 16.2, "from_the_nearest_Ru_site_A": 0.94, "Bader_charge_e": -0.54}, "emptiest_Ru_site_before_it_was_emptied": {"height_A": 0.91, "neighbours_A": {"Ru": [2.33, 2.6, 2.62, 2.63, 2.65, 2.65, 2.66, 2.7, 2.71, 2.79]}, "next_atom_beyond_those_A": 3.33, "Voronoi_volume_A3": 14.2}, "nearest_atom_to_that_site_now_A": 2.0, "S_to_that_A": 2.0, "over_the_lowest_form_eV": {"r²SCAN": 0.49}}, {"form": "E", "S": {"height_A": 0.31, "neighbours_A": {"Ru": [2.22, 2.23, 2.26, 2.26]}, "next_atom_beyond_those_A": 2.6, "Voronoi_volume_A3": 15.5, "from_the_nearest_Ru_site_A": 1.62, "Bader_charge_e": -0.53}, "emptiest_Ru_site_before_it_was_emptied": {"height_A": 0.91, "neighbours_A": {"Ru": [2.33, 2.6, 2.62, 2.63, 2.65, 2.65, 2.66, 2.7, 2.71, 2.79]}, "next_atom_beyond_those_A": 3.33, "Voronoi_volume_A3": 14.2}, "nearest_atom_to_that_site_now_A": 2.15, "S_to_that_A": 2.16, "over_the_lowest_form_eV": {"r²SCAN": 0.55}}, {"form": "F", "S": {"height_A": 0.3, "neighbours_A": {"Ru": [2.28, 2.3, 2.33, 2.35]}, "next_atom_beyond_those_A": 2.72, "Voronoi_volume_A3": 14.4, "from_the_nearest_Ru_site_A": 0.65, "Bader_charge_e": -0.57}, "emptiest_Ru_site_before_it_was_emptied": {"height_A": 0.91, "neighbours_A": {"Ru": [2.33, 2.6, 2.62, 2.63, 2.65, 2.65, 2.66, 2.7, 2.71, 2.79]}, "next_atom_beyond_those_A": 3.33, "Voronoi_volume_A3": 14.2}, "nearest_atom_to_that_site_now_A": 2.03, "S_to_that_A": 3.36, "over_the_lowest_form_eV": {"r²SCAN": 0.78}}, {"form": "G", "S": {"height_A": 1.11, "neighbours_A": {"Ru": [2.32, 2.34, 2.4, 2.43, 2.54, 2.72, 2.84]}, "next_atom_beyond_those_A": 2.98, "Voronoi_volume_A3": 15.1, "from_the_nearest_Ru_site_A": 0.38, "Bader_charge_e": -0.6}, "emptiest_Ru_site_before_it_was_emptied": {"height_A": 0.57, "neighbours_A": {"Ru": [2.43, 2.56, 2.63, 2.65, 2.65, 2.68, 2.83, 2.87, 2.91, 3.02]}, "next_atom_beyond_those_A": 3.28, "Voronoi_volume_A3": 15.6}, "nearest_atom_to_that_site_now_A": 2.38, "S_to_that_A": 2.74, "over_the_lowest_form_eV": {"r²SCAN": 0.84}}, {"form": "H", "S": {"height_A": 0.42, "neighbours_A": {"Ru": [2.18, 2.21, 2.28, 2.35, 2.4]}, "next_atom_beyond_those_A": 2.85, "Voronoi_volume_A3": 14.1, "from_the_nearest_Ru_site_A": 1.7, "Bader_charge_e": -0.56}, "emptiest_Ru_site_before_it_was_emptied": {"height_A": 0.57, "neighbours_A": {"Ru": [2.47, 2.59, 2.6, 2.6, 2.64, 2.66, 2.71, 2.72, 2.72, 2.79]}, "next_atom_beyond_those_A": 3.33, "Voronoi_volume_A3": 14.7}, "nearest_atom_to_that_site_now_A": 2.28, "S_to_that_A": 2.85, "over_the_lowest_form_eV": {"r²SCAN": 0.84}}, {"form": "I", "S": {"height_A": 0.47, "neighbours_A": {"Ru": [2.29, 2.31, 2.32, 2.52]}, "next_atom_beyond_those_A": 2.87, "Voronoi_volume_A3": 15.7, "from_the_nearest_Ru_site_A": 0.68, "Bader_charge_e": -0.52}, "emptiest_Ru_site_before_it_was_emptied": {"height_A": 1.69, "neighbours_A": {"Ru": [2.47, 2.57, 2.58, 2.6, 2.6, 2.6, 2.61, 2.65, 2.67, 2.7, 2.91]}, "next_atom_beyond_those_A": 3.65, "Voronoi_volume_A3": 13.3}, "nearest_atom_to_that_site_now_A": 2.3, "S_to_that_A": 4.46, "over_the_lowest_form_eV": {"r²SCAN": 1.1}}, {"form": "J", "S": {"height_A": 0.43, "neighbours_A": {"Ru": [2.25, 2.26, 2.26, 2.34]}, "next_atom_beyond_those_A": 2.6, "Voronoi_volume_A3": 13.7, "from_the_nearest_Ru_site_A": 0.93, "Bader_charge_e": -0.55}, "emptiest_Ru_site_before_it_was_emptied": {"height_A": 0.57, "neighbours_A": {"Ru": [2.47, 2.59, 2.6, 2.6, 2.64, 2.66, 2.71, 2.72, 2.72, 2.79]}, "next_atom_beyond_those_A": 3.33, "Voronoi_volume_A3": 14.7}, "nearest_atom_to_that_site_now_A": 2.35, "S_to_that_A": 3.36, "host_atoms_well_off_their_sites": 1, "over_the_lowest_form_eV": {"r²SCAN": 1.14}}], "lowest_form_over_the_lowest_state_of_S_here_eV": {"r²SCAN": 1.05, "PBEsol": 1.38, "RPBE": 1.07}, "main_hops": [{"hop": 1, "between_forms": ["E", "H"], "atoms_that_move_A": [["S", 1.32]], "S_at_the_top": {"height_A": 0.44, "neighbours_A": {"Ru": [2.17, 2.18, 2.3, 2.5, 2.55, 2.64]}, "next_atom_beyond_those_A": 3.19, "Voronoi_volume_A3": 14.9, "Bader_charge_e": -0.57}, "top_over_its_two_ends_eV": {"r²SCAN": [0.46, 0.17]}, "top_over_the_lowest_form_eV": {"r²SCAN": 1.01}}, {"hop": 2, "between_forms": ["G", "C"], "atoms_that_move_A": [["Ru", 2.8], ["S", 1.07]], "S_at_the_top": {"height_A": 1.02, "neighbours_A": {"Ru": [2.24, 2.24, 2.32, 2.32, 2.49, 2.69, 2.74]}, "next_atom_beyond_those_A": 2.85, "Voronoi_volume_A3": 12.9, "Bader_charge_e": -0.59}, "top_over_its_two_ends_eV": {"r²SCAN": [1.02, 1.68]}, "top_over_the_lowest_form_eV": {"r²SCAN": 1.86}}, {"hop": 3, "between_forms": ["F", "D"], "atoms_that_move_A": [["Ru", 2.57], ["Ru", 2.56], ["S", 0.9]], "S_at_the_top": {"height_A": 0.27, "neighbours_A": {"Ru": [2.2, 2.24, 2.29, 2.33]}, "next_atom_beyond_those_A": 2.72, "Voronoi_volume_A3": 14.1, "Bader_charge_e": -0.56}, "top_over_its_two_ends_eV": {"r²SCAN": [1.13, 1.43]}, "top_over_the_lowest_form_eV": {"r²SCAN": 1.91}}, {"hop": 4, "between_forms": ["J", "I"], "atoms_that_move_A": [["Ru", 2.16], ["Ru", 1.49]], "Ru_at_the_top": {"height_A": 0.42, "neighbours_A": {"Ru": [2.43, 2.48, 2.52, 2.57, 2.77, 2.81, 2.82]}, "next_atom_beyond_those_A": 3.43, "Voronoi_volume_A3": 17.4, "Bader_charge_e": 0.04}, "top_over_its_two_ends_eV": {"r²SCAN": [0.92, 0.97]}, "top_over_the_lowest_form_eV": {"r²SCAN": 2.07}}], "lowest_route_along_[-12-1-3]": {"hops_in_a_repeat": 7, "repeat_A": {"[-12-1-3]": 5.05, "normal to [-12-1-3]": 0.0}, "highest_hop": 3, "migration_barrier_eV": {"r²SCAN": 1.91, "PBEsol": 2.0, "RPBE": 1.75}}, "lowest_route_along_the_normal_to_[-12-1-3]": {"hops_in_a_repeat": 17, "repeat_A": {"[-12-1-3]": 1.43, "normal to [-12-1-3]": 6.17}, "highest_hop": 4, "migration_barrier_eV": {"r²SCAN": 2.07, "PBEsol": 2.17, "RPBE": 1.94}}}, {"defect": "S as an interstitial, or on a site beside an interstitial Ru atom", "searched": {"PET-MAD": {"starts": 258, "forms": 78, "paths": 448}, "r²SCAN": {"forms": 5, "paths": 5, "further_tops_looked_at": 4}}, "forms": [{"form": "A", "S": {"height_A": 0.34, "neighbours_A": {"Ru": [2.2, 2.23, 2.26, 2.27, 2.33, 2.34]}, "next_atom_beyond_those_A": 2.78, "Voronoi_volume_A3": 11.7, "from_the_nearest_Ru_site_A": 2.07, "Bader_charge_e": -0.56}, "over_the_lowest_form_eV": {"r²SCAN": 0.0}}, {"form": "B", "S": {"height_A": 0.12, "neighbours_A": {"Ru": [2.21, 2.22, 2.26, 2.31, 2.33, 2.38, 2.47]}, "next_atom_beyond_those_A": 2.89, "Voronoi_volume_A3": 11.4, "from_the_nearest_Ru_site_A": 1.95, "Bader_charge_e": -0.62}, "over_the_lowest_form_eV": {"r²SCAN": 0.03}}, {"form": "C", "S": {"height_A": 0.0, "neighbours_A": {"Ru": [2.19, 2.21, 2.27, 2.28]}, "next_atom_beyond_those_A": 2.53, "Voronoi_volume_A3": 12.6, "from_the_nearest_Ru_site_A": 1.08, "Bader_charge_e": -0.52}, "Ru_atom_farthest_off_a_site": {"height_A": 0.52, "neighbours_A": {"S": [2.19], "Ru": [2.34, 2.35]}, "next_atom_beyond_those_A": 2.65, "Voronoi_volume_A3": 14.2, "from_the_nearest_Ru_site_A": 1.21}, "S_to_that_A": 2.19, "host_atoms_well_off_their_sites": 1, "over_the_lowest_form_eV": {"r²SCAN": 1.3}}], "lowest_form_over_the_lowest_state_of_S_here_eV": {"r²SCAN": 0.0, "PBEsol": 0.0, "RPBE": 0.0}, "main_hops": [{"hop": 1, "between_forms": ["A", "B"], "atoms_that_move_A": [["S", 3.69]], "S_at_the_top": {"height_A": 0.12, "neighbours_A": {"Ru": [2.11, 2.16, 2.17, 2.25, 2.5]}, "next_atom_beyond_those_A": 2.8, "Voronoi_volume_A3": 12.6, "Bader_charge_e": -0.52}, "top_over_its_two_ends_eV": {"r²SCAN": [1.14, 1.1]}, "top_over_the_lowest_form_eV": {"r²SCAN": 1.14}}, {"hop": 2, "between_forms": ["C", "B"], "atoms_that_move_A": [["S", 3.75], ["Ru", 1.2]], "S_at_the_top": {"height_A": 0.41, "neighbours_A": {"Ru": [2.18, 2.23, 2.28, 2.3, 2.44]}, "next_atom_beyond_those_A": 2.72, "Voronoi_volume_A3": 13.6, "Bader_charge_e": -0.54}, "top_over_its_two_ends_eV": {"r²SCAN": [0.61, 1.88]}, "top_over_the_lowest_form_eV": {"r²SCAN": 1.91}}], "lowest_route_along_[-12-1-3]": {"hops_in_a_repeat": 3, "repeat_A": {"[-12-1-3]": 5.05, "normal to [-12-1-3]": 0.0}, "highest_hop": 1, "migration_barrier_eV": {"r²SCAN": 1.14, "PBEsol": 1.28, "RPBE": 1.08}}, "lowest_route_along_the_normal_to_[-12-1-3]": {"hops_in_a_repeat": 4, "repeat_A": {"[-12-1-3]": 3.62, "normal to [-12-1-3]": 6.17}, "highest_hop": 2, "migration_barrier_eV": {"r²SCAN": 1.91, "PBEsol": 2.04, "RPBE": 1.79}}}], "result": {"in the perfect crystal": {"carried_in_r²SCAN_by": "S as an interstitial, or on a site beside an interstitial Ru atom", "activation_energy_eV": {"r²SCAN": 2.99, "PBEsol": 3.23, "RPBE": 2.76}}, "along [-12-1-3]": {"carried_in_r²SCAN_by": "S as an interstitial, or on a site beside an interstitial Ru atom", "activation_energy_eV": {"r²SCAN": 1.14, "PBEsol": 1.28, "RPBE": 1.08}}, "along the normal to [-12-1-3]": {"carried_in_r²SCAN_by": "S as an interstitial, or on a site beside an interstitial Ru atom", "activation_energy_eV": {"r²SCAN": 1.91, "PBEsol": 2.04, "RPBE": 1.79}}, "segregation_energy_eV_negative_if_bound": {"r²SCAN": -2.42, "PBEsol": -2.56, "RPBE": -2.28}, "easiest_top_over_the_lowest_state_in_the_perfect_crystal_eV": {"r²SCAN": -1.28, "PBEsol": -1.27, "RPBE": -1.2}, "easiest_direction_less_the_perfect_crystal_eV": {"r²SCAN": -1.85, "PBEsol": -1.95, "RPBE": -1.68}, "agreement": "The methods agree on the sign. In r²SCAN, PBEsol and RPBE the activation energy is lower along the boundary. They span 0.27 eV, or 14% of the largest.", "with_the_segregation_energy_counted": {"about": "That difference plus the segregation energy is the change in the activation energy of the flux of S, while it's dilute and in equilibrium with the perfect crystal. A strongly bound one soon fills its sites, and then gains less.", "easiest_direction_less_the_perfect_crystal_eV": {"r²SCAN": -4.27, "PBEsol": -4.51, "RPBE": -3.96}, "agreement": "The methods agree on the sign. In r²SCAN, PBEsol and RPBE that flux has a lower activation energy along the boundary. They span 0.55 eV, or 12% of the largest."}, "log10_rates": {"about": "The common logarithm of (kT/h) exp(−E/kT), per second, with that activation energy as E. The prefactor is assumed, and entropies and correlation are left out, so it may be off by a few powers of ten.", "at_100_C": {"easiest direction": {"r²SCAN": -2.5, "PBEsol": -4.4, "RPBE": -1.7, "spread": 2.7}, "perfect crystal": {"r²SCAN": -27.5, "PBEsol": -30.7, "RPBE": -24.4, "spread": 6.3}}, "at_400_C": {"easiest direction": {"r²SCAN": 4.6, "PBEsol": 3.6, "RPBE": 5.1, "spread": 1.5}, "perfect crystal": {"r²SCAN": -9.2, "PBEsol": -11.0, "RPBE": -7.5, "spread": 3.5}}}}, "structures": {"of": "S as an interstitial, or on a site beside an interstitial Ru atom, at the boundary, relaxed in r²SCAN", "cell_A": [[8.6692, 6.1701, 0.0], [-6.474, 6.1701, 0.0], [0.0, 0.0, 24.8674]], "boundary_at_z_A": 12.43, "symbols": "Ru Ru Ru Ru Ru Ru Ru Ru Ru Ru Ru Ru Ru Ru Ru Ru Ru Ru Ru Ru Ru Ru Ru Ru Ru Ru Ru Ru Ru Ru Ru Ru Ru Ru Ru Ru Ru Ru Ru Ru Ru Ru Ru Ru Ru Ru Ru Ru Ru Ru Ru Ru Ru Ru Ru Ru Ru Ru Ru Ru Ru Ru Ru Ru Ru Ru Ru Ru Ru Ru Ru Ru Ru Ru Ru Ru Ru Ru Ru Ru Ru Ru Ru Ru Ru Ru Ru Ru Ru Ru Ru Ru Ru Ru Ru Ru Ru Ru Ru Ru Ru Ru Ru Ru Ru Ru Ru Ru Ru Ru Ru Ru Ru Ru Ru Ru Ru Ru Ru Ru Ru Ru Ru Ru Ru Ru Ru Ru Ru Ru Ru Ru Ru Ru Ru Ru Ru Ru Ru Ru Ru Ru Ru Ru Ru Ru Ru Ru Ru Ru Ru Ru Ru Ru Ru Ru Ru Ru Ru Ru Ru Ru Ru Ru Ru Ru Ru Ru S", "lowest_form_A": [[4.06, 0.1, 0.57], [3.13, 2.56, 0.91], [-0.53, 4.72, 1.59], [0.55, 2.3, 1.69], [1.62, 5.29, 23.46], [2.69, 2.96, 23.52], [0.23, 3.25, 24.3], [1.37, 0.72, 24.65], [2.63, 6.27, 0.57], [1.7, 8.73, 0.91], [-1.96, 10.88, 1.59], [-0.88, 8.47, 1.69], [0.19, 11.46, 23.46], [1.26, 9.12, 23.52], [-1.19, 9.42, 24.3], [-0.06, 6.89, 24.65], [7.68, 6.27, 0.57], [6.75, 8.73, 0.91], [3.09, 10.88, 1.59], [4.17, 8.47, 1.69], [5.24, 11.46, 23.46], [6.31, 9.12, 23.52], [3.86, 9.42, 24.3], [4.99, 6.89, 24.65], [2.03, 4.41, 2.39], [2.36, 0.62, 2.5], [4.89, 0.36, 3.25], [3.81, 2.76, 3.47], [1.28, 2.46, 4.15], [0.19, 4.87, 4.25], [2.72, 4.58, 4.98], [3.08, 0.8, 5.12], [0.55, 0.51, 5.83], [-0.53, 2.93, 6.0], [2.0, 2.62, 6.71], [0.93, 5.04, 6.86], [3.46, 4.76, 7.6], [3.83, 0.98, 7.73], [1.28, 0.68, 8.42], [0.2, 3.1, 8.58], [2.76, 2.82, 9.26], [1.63, 5.2, 9.48], [-0.91, 4.92, 10.22], [4.55, 1.11, 10.3], [2.04, 0.84, 10.87], [0.93, 3.29, 11.0], [3.48, 2.91, 11.82], [2.24, 5.44, 12.2], [-0.44, 6.12, 12.98], [0.41, 3.71, 13.45], [4.17, 1.46, 14.1], [3.1, 3.91, 14.14], [1.59, 1.74, 14.96], [1.25, 5.57, 14.98], [-1.28, 5.8, 15.73], [-0.21, 3.4, 15.95], [2.33, 3.7, 16.62], [3.43, 1.29, 16.74], [0.89, 1.59, 17.51], [0.55, 5.37, 17.59], [3.07, 5.66, 18.32], [4.15, 3.24, 18.48], [1.62, 3.55, 19.19], [2.7, 1.13, 19.35], [0.17, 1.42, 20.09], [-0.2, 5.2, 20.21], [2.34, 5.49, 20.93], [3.43, 3.07, 21.05], [0.88, 3.37, 21.73], [2.01, 0.99, 21.98], [4.54, 1.27, 22.71], [-0.89, 5.06, 22.81], [0.61, 10.58, 2.4], [0.94, 6.79, 2.5], [3.46, 6.53, 3.25], [2.38, 8.93, 3.47], [-0.14, 8.63, 4.15], [-1.23, 11.04, 4.25], [1.29, 10.75, 4.98], [1.65, 6.97, 5.13], [-0.87, 6.68, 5.84], [-1.95, 9.11, 6.0], [0.58, 8.8, 6.72], [-0.5, 11.21, 6.87], [2.03, 10.93, 7.61], [2.4, 7.15, 7.74], [-0.12, 6.86, 8.45], [-1.22, 9.28, 8.58], [1.33, 8.98, 9.26], [0.2, 11.36, 9.52], [-2.34, 11.09, 10.24], [3.1, 7.29, 10.35], [0.59, 7.07, 11.02], [-0.45, 9.41, 11.07], [1.99, 9.1, 11.85], [0.8, 11.62, 12.2], [-1.87, 12.23, 13.01], [-0.93, 9.76, 13.36], [2.71, 7.61, 14.04], [1.65, 10.03, 14.12], [0.15, 7.94, 14.87], [-0.17, 11.71, 14.96], [-2.7, 11.97, 15.72], [-1.62, 9.58, 15.94], [0.91, 9.88, 16.61], [2.0, 7.47, 16.72], [-0.52, 7.76, 17.45], [-0.88, 11.54, 17.59], [1.64, 11.82, 18.32], [2.72, 9.41, 18.47], [0.19, 9.72, 19.18], [1.28, 7.3, 19.33], [-1.25, 7.59, 20.08], [-1.62, 11.36, 20.21], [0.91, 11.66, 20.93], [2.0, 9.24, 21.04], [-0.55, 9.54, 21.73], [0.59, 7.16, 21.98], [3.12, 7.44, 22.71], [-2.32, 11.23, 22.81], [5.66, 10.58, 2.39], [5.98, 6.79, 2.5], [8.51, 6.53, 3.25], [7.43, 8.93, 3.47], [4.9, 8.63, 4.15], [3.81, 11.04, 4.24], [6.34, 10.75, 4.98], [6.7, 6.97, 5.12], [4.18, 6.69, 5.84], [3.1, 9.1, 6.01], [5.63, 8.79, 6.72], [4.55, 11.21, 6.86], [7.08, 10.92, 7.6], [7.44, 7.15, 7.73], [4.92, 6.86, 8.47], [3.83, 9.27, 8.59], [6.37, 8.97, 9.27], [5.26, 11.33, 9.47], [2.72, 11.09, 10.27], [8.12, 7.29, 10.31], [5.63, 7.07, 11.03], [4.58, 9.4, 11.08], [7.04, 9.12, 11.85], [5.88, 11.62, 12.19], [3.15, 12.1, 13.06], [4.14, 9.71, 13.36], [7.71, 7.64, 14.05], [6.64, 10.04, 14.14], [5.2, 7.91, 14.86], [4.89, 11.68, 15.01], [2.34, 11.98, 15.71], [3.43, 9.58, 15.94], [5.95, 9.87, 16.63], [7.05, 7.47, 16.73], [4.53, 7.76, 17.45], [4.16, 11.54, 17.6], [6.69, 11.83, 18.32], [7.76, 9.41, 18.49], [5.24, 9.72, 19.19], [6.32, 7.3, 19.34], [3.8, 7.58, 20.08], [3.42, 11.36, 20.21], [5.96, 11.66, 20.93], [7.04, 9.24, 21.05], [4.49, 9.54, 21.73], [5.63, 7.16, 21.98], [8.16, 7.44, 22.72], [2.73, 11.23, 22.81], [1.67, 1.95, 12.78]], "top_of_the_easiest_route_A": [[4.06, 0.1, 0.57], [3.13, 2.56, 0.91], [-0.53, 4.72, 1.59], [0.55, 2.3, 1.69], [1.62, 5.29, 23.46], [2.69, 2.96, 23.52], [0.23, 3.25, 24.3], [1.37, 0.72, 24.65], [2.63, 6.27, 0.57], [1.7, 8.73, 0.91], [-1.96, 10.88, 1.59], [-0.88, 8.47, 1.69], [0.19, 11.46, 23.46], [1.26, 9.12, 23.52], [-1.19, 9.42, 24.3], [-0.06, 6.89, 24.65], [7.68, 6.27, 0.57], [6.75, 8.73, 0.91], [3.09, 10.88, 1.59], [4.17, 8.47, 1.69], [5.24, 11.46, 23.46], [6.31, 9.12, 23.52], [3.86, 9.42, 24.3], [4.99, 6.89, 24.65], [2.02, 4.42, 2.39], [2.35, 0.62, 2.5], [4.87, 0.36, 3.25], [3.79, 2.76, 3.46], [1.25, 2.47, 4.14], [0.16, 4.87, 4.24], [2.68, 4.58, 4.97], [3.04, 0.81, 5.12], [0.51, 0.52, 5.83], [-0.57, 2.94, 5.99], [1.96, 2.64, 6.7], [0.88, 5.05, 6.86], [3.4, 4.77, 7.6], [3.76, 0.99, 7.72], [1.23, 0.69, 8.41], [0.13, 3.11, 8.54], [2.65, 2.83, 9.22], [1.54, 5.22, 9.5], [-0.98, 4.91, 10.19], [4.45, 1.16, 10.29], [1.85, 0.91, 10.94], [0.79, 3.28, 11.04], [3.26, 3.19, 11.74], [2.19, 5.57, 12.27], [-0.38, 6.02, 13.09], [0.6, 3.58, 13.36], [4.33, 1.48, 14.42], [3.14, 3.9, 14.16], [1.64, 1.74, 14.89], [1.32, 5.53, 14.99], [-1.19, 5.76, 15.79], [-0.11, 3.38, 15.94], [2.39, 3.7, 16.63], [3.47, 1.28, 16.81], [0.96, 1.58, 17.47], [0.61, 5.35, 17.62], [3.13, 5.65, 18.32], [4.2, 3.24, 18.5], [1.66, 3.54, 19.2], [2.74, 1.12, 19.36], [0.21, 1.41, 20.09], [-0.16, 5.19, 20.22], [2.37, 5.48, 20.93], [3.45, 3.07, 21.06], [0.9, 3.36, 21.73], [2.03, 0.99, 21.99], [4.56, 1.27, 22.72], [-0.88, 5.06, 22.82], [0.6, 10.58, 2.39], [0.92, 6.79, 2.5], [3.44, 6.53, 3.25], [2.36, 8.93, 3.46], [-0.17, 8.64, 4.15], [-1.26, 11.04, 4.24], [1.25, 10.75, 4.97], [1.61, 6.98, 5.12], [-0.92, 6.69, 5.84], [-1.99, 9.11, 6.0], [0.53, 8.8, 6.72], [-0.55, 11.22, 6.86], [1.97, 10.93, 7.6], [2.33, 7.16, 7.74], [-0.2, 6.87, 8.46], [-1.29, 9.27, 8.57], [1.25, 8.98, 9.26], [0.14, 11.37, 9.49], [-2.37, 11.13, 10.17], [3.01, 7.3, 10.32], [0.5, 7.08, 11.04], [-0.53, 9.45, 11.07], [1.94, 9.11, 11.86], [0.81, 11.65, 12.23], [-1.83, 12.18, 13.04], [-0.86, 9.75, 13.37], [2.8, 7.61, 14.04], [1.71, 10.03, 14.13], [0.31, 7.92, 14.9], [-0.11, 11.7, 14.97], [-2.63, 11.97, 15.73], [-1.54, 9.61, 15.96], [0.98, 9.88, 16.63], [2.07, 7.47, 16.74], [-0.46, 7.76, 17.47], [-0.82, 11.54, 17.62], [1.69, 11.82, 18.32], [2.77, 9.4, 18.48], [0.24, 9.72, 19.19], [1.32, 7.3, 19.34], [-1.22, 7.58, 20.09], [-1.59, 11.36, 20.22], [0.94, 11.66, 20.93], [2.03, 9.24, 21.05], [-0.53, 9.54, 21.73], [0.6, 7.16, 21.98], [3.13, 7.44, 22.71], [-2.31, 11.23, 22.81], [5.64, 10.58, 2.39], [5.97, 6.79, 2.5], [8.49, 6.53, 3.24], [7.4, 8.93, 3.46], [4.87, 8.64, 4.15], [3.78, 11.04, 4.23], [6.3, 10.75, 4.97], [6.66, 6.98, 5.12], [4.13, 6.69, 5.84], [3.05, 9.11, 6.0], [5.58, 8.8, 6.71], [4.49, 11.22, 6.85], [7.01, 10.93, 7.59], [7.38, 7.16, 7.72], [4.86, 6.87, 8.44], [3.76, 9.28, 8.57], [6.3, 8.98, 9.26], [5.17, 11.35, 9.46], [2.66, 11.1, 10.24], [8.05, 7.29, 10.3], [5.55, 7.04, 11.01], [4.5, 9.39, 11.04], [6.97, 9.01, 11.88], [5.83, 11.42, 12.1], [3.19, 12.14, 13.04], [4.19, 9.71, 13.37], [7.83, 7.62, 14.06], [6.78, 10.04, 14.13], [5.27, 7.9, 14.86], [4.94, 11.68, 15.0], [2.41, 11.97, 15.71], [3.5, 9.57, 15.94], [6.03, 9.86, 16.6], [7.11, 7.46, 16.72], [4.58, 7.76, 17.46], [4.22, 11.53, 17.6], [6.74, 11.81, 18.34], [7.82, 9.4, 18.48], [5.28, 9.71, 19.19], [6.36, 7.3, 19.34], [3.83, 7.58, 20.09], [3.46, 11.36, 20.22], [5.99, 11.65, 20.94], [7.07, 9.24, 21.05], [4.52, 9.54, 21.73], [5.65, 7.16, 21.98], [8.18, 7.44, 22.72], [2.74, 11.23, 22.81], [3.38, 1.18, 12.56]]}, "run_times": ["search for forms and paths on the learned potential PET-MAD, 25 runs (95 to 169 atoms): 2 to 2,532 s each on 8 vCPUs (AMD EPYC, Intel Xeon).", "search for forms and paths on the learned potential PET-MAD, 2 runs (167 to 169 atoms): 3,930 to 4,018 s each on 16 vCPUs (Intel Xeon).", "force constants on the learned potential PET-MAD, from which DFT's optimiser starts, 23 runs (167 to 169 atoms): 45 to 364 s each on 8 vCPUs (AMD EPYC, Intel Xeon).", "r²SCAN relaxations of forms, paths and saddles in the DFT code, 26 runs (167 to 169 atoms): 13 to 249 s each on one H100.", "r²SCAN single point, with a search for lower electronic states, in the DFT code, 20 runs (167 to 169 atoms): 58 to 79 s each on one H100.", "PBEsol stresses of the perfect crystal, for its lattice, in the DFT code (2 atoms): 13 s on 16 vCPUs (AMD EPYC).", "PBEsol single point, with a search for lower electronic states, in the DFT code, 8 runs (167 to 169 atoms): 28 to 37 s each on one H100.", "RPBE stresses of the perfect crystal, for its lattice, in the DFT code (2 atoms): 13 s on 16 vCPUs (AMD EPYC).", "RPBE single point, with a search for lower electronic states, in the DFT code, 8 runs (167 to 169 atoms): 27 to 32 s each on one H100.", "r²SCAN single point, with a search for lower electronic states, in the DFT code (168 atoms): 60 s on one H200.", "PBEsol single point, with a search for lower electronic states, in the DFT code (168 atoms): 29 s on one H200.", "RPBE single point, with a search for lower electronic states, in the DFT code (168 atoms): 27 s on one H200.", "r²SCAN relaxations of forms, paths and saddles in the DFT code, 9 runs (95 to 97 atoms): 192 to 871 s each on 8 vCPUs (AMD EPYC, AMD EPYC 9755, Intel Xeon 6975P-C).", "r²SCAN single point, with a search for lower electronic states, in the DFT code, 8 runs (95 to 97 atoms): 652 to 1,571 s each on 8 vCPUs (AMD EPYC, AMD EPYC 9755).", "PBEsol single point, with a search for lower electronic states, in the DFT code, 7 runs (95 to 97 atoms): 238 to 541 s each on 8 vCPUs (AMD EPYC, AMD EPYC 9755, Intel Xeon 6975P-C).", "RPBE single point, with a search for lower electronic states, in the DFT code, 7 runs (95 to 97 atoms): 251 to 551 s each on 8 vCPUs (AMD EPYC, AMD EPYC 9755, Intel Xeon)."]}